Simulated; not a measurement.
{"formula": "RbMnTiSe3", "space_group": "P2_1/m", "property": "magnetic ground state among collinear orders", "method": {"name": "r²SCAN+rVV10", "program": "dft", "known_error": "On insulators without a U in our tests, it told rightly whether a magnet has a net moment or is an antiferromagnet in 124 of 135, missed measured ordered moments by 0.4 μB on average, and gave an order to 9 of 22 that really have none. Its competing phases and elements may have used any of our builds. Put on one zero, their energies agreed within 0.13 meV per atom in nine of ten, but about one magnetic run in fifty ended in another state."}, "notes": ["The moments are spins alone, and a site's is that within a sphere whose radius is about 0.4 of its atom's shortest bond.", "Without a U, the gap in r²SCAN+rVV10 of a compound with moments on an open d shell can be several times too narrow."], "caution": "Some of these results are doubtful; see the notes after them.", "values": {"magnetic_order": "antiferromagnetic", "kind_of_order_is_decided_in_this_method": true, "net_moment_μB_per_formula_unit": 0.0, "site_moments_μB": {"Mn": [3.93, -3.93], "Ti": [0.78, -0.78]}, "list_of_orders": [{"order": "the ground state's order (spins opposed in all of the Mn–Mn pairs at 3.86 Å, all at 5.21 Å and half at 7.86 Å)", "energy_meV_per_magnetic_atom": -35}, {"order": "spins opposed in all of the Mn–Mn pairs at 3.86 Å, half at 5.21 Å and half at 7.86 Å", "energy_meV_per_magnetic_atom": -7.5}, {"order": "spins opposed in none of the Mn–Mn pairs at 3.86 Å, none at 5.21 Å and all at 7.86 Å (0.6 μB on Ti)", "energy_meV_per_magnetic_atom": -0.4}, {"order": "parallel spins on Mn with Ti opposed (0.6 μB on Ti)", "energy_meV_per_magnetic_atom": 0}]}, "structure": {"cell": {"a": 3.875, "b": 10.187, "c": 7.822, "beta": 103.23}, "sites": [["Rb", "2e", 0.2411, 0.25, 0.5043], ["Mn", "2e", 0.4973, 0.25, 0.0663], ["Ti", "2a", 0, 0, 0], ["Se", "2e", 0.9113, 0.25, 0.8685], ["Se", "4f", 0.379, 0.5447, 0.7683]], "relaxed_in": "r²SCAN+rVV10", "starting_structure": "a calculated one from the Alexandria database"}, "ground_state": {"method": "r²SCAN+rVV10", "program": "dft", "energy_above_hull_meV_per_atom": 37}, "notes_on_the_results": {"notes": ["By their coarse meshes of k-points, the list's energies can be several meV off.", "The crystal's relaxation began in space group Cmcm with 12 atoms in the primitive cell, and didn't keep that symmetry.", "Spins are opposed in all of the Mn–Ti pairs at 3.16 Å and in none at 3.32 Å.", "This is the lowest state found from ten collinear starts. The list's distances and energies, per Mn or Ti atom, are from rougher runs with fewer k-points, on the structure relaxed from parallel spins. With the two compared states relaxed and with the full k-points, this state lies 56 meV per Mn or Ti atom below the state whose large Mn spins are parallel. The list leaves out further states, from +8.0 up. In the list, the states at −0.4 and 0 are metals."]}}